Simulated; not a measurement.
{"formula": "BiRuTe", "space_group": "P2_1/c", "property": "spin–orbit splittings at the band edges", "method": {"name": "r²SCAN with spin–orbit coupling", "program": "dft", "known_error": "In our tests on 11 semiconductors with no atom heavier than tellurium, r²SCAN's split-off energies were typically 5% under the measured ones (in Carrier and Wei, arXiv:cond-mat/0403409), while its gaps are usually too narrow, and its spin splittings have had only one test against measurement (Sakano et al., arXiv:1205.3005)."}, "notes": ["The bands, and so the gap, were made self-consistent with spin–orbit coupling, with no atom moved.", "The crystal has an inversion, which with time reversal keeps every level twofold, so no band's spins are split.", "Coordinates of k are in the reciprocal axes of the conventional cell.", "The remaining notes are on the crystal's structure and ground state.", "Without spin–orbit coupling, the gap in r²SCAN of a compound of Pb, Bi or Po can be far wider than the real one, as it is in PbTe and Bi₂Te₃."], "structure": {"cell": {"a": 6.806, "b": 6.679, "c": 6.845, "beta": 114.38}, "sites": [["Bi", "4e", 0.1407, 0.143, 0.3797], ["Ru", "4e", 0.286, 0.5067, 0.2963], ["Te", "4e", 0.349, 0.6363, 0.6758]], "relaxed_in": "r²SCAN", "starting_structure": "a calculated one, made by putting other elements into a structure from the Materials Project or the Crystallography Open Database and relaxing it with the learned potential PET-OMat"}, "values": {"r²SCAN_gap_without_the_coupling_eV": 0.44, "r²SCAN_gap_with_the_coupling_eV": 0.41, "valence_top_at": "near k = (0.56, 0, −0.26)", "conduction_bottom_at": "zone-boundary point k = (0.5, 0.5, −0.5)", "valence_spin_splitting_meV": 0, "valence_spin_splitting_coefficient_α_eV_Å": 0, "conduction_spin_splitting_meV": 0, "conduction_spin_splitting_coefficient_α_eV_Å": 0}, "ground_state": {"method": "r²SCAN", "program": "dft", "energy_above_hull_meV_per_atom": 0, "magnetic_order": "none"}, "notes_on_the_results": {"notes": ["Without the coupling, neither edge is a threefold level that lies clear of the other bands, so no split-off energy is given."]}, "run_times": {"this_property": ["r²SCAN+SOC single point with band energies (12 atoms, 56 k-points, with a search for the band edges over many further k-points): 21 s on 16 vCPUs (AMD EPYC)."]}}